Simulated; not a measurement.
{"property": "capture of carriers at a defect's level", "host": "3C-SiC", "formula": "SiC", "space_group": "F-43m", "defect": "Co on a site of Si", "symbol": "Co_Si", "level": "(0/-1)", "method": "Every value is calculated by DFT, and not measured, in our plane-wave PAW DFT code. Each is under its method's name: the screened hybrid HSE06; DD-r²SCAN, which is r²SCAN with a share of 1/ε∞ = 0.153 of unscreened exact exchange; the middle-range hybrid HISS; or plain r²SCAN, whose gap is too narrow. The cell has 216 sites, on r²SCAN's lattice, with a shifted 2×2×2 k-mesh and smooth cutoffs centred on 390 eV (HSE06 and HISS) and 510 eV (DD-r²SCAN and r²SCAN). Each charge's start came from a search of many sites, shapes and spins in r²SCAN and HSE06. HSE06 relaxed those starts. To find two states that a downhill path joins, one charge's structure is then given the other charge and relaxed. Each method relaxed both states at those spins, and followed each along the line through the minima, with closed shells kept unpolarised. Lower electronic states were searched for at both minima's structures, and not at the other points. The points take a looser SCF tolerance than the default, which moved a test's energy by under 0.2 meV. Where the carrier leaves its orbital on the defect, the difference of the two curves is extended as a straight line. Levels have Kumagai and Oba's correction (Phys. Rev. B 89, 195205), and count from that method's own band edges. The ions beyond the cell are added, as a second vibration that a point charge displaces, to the relaxation energies, Huang–Rhys factors, light, barriers and cross-sections. Cross-sections follow Alkauskas, Yan and Van de Walle (Phys. Rev. B 90, 075202), on each method's anharmonic curves. All take HSE06's electron–phonon coupling with the bands within 26 meV of the edge, uncorrected for the cell's charge, and a point charge's Sommerfeld factor at HSE06's harmonic mean mass. That analysis is by our own code. There is no spin–orbit coupling, dispersion term, vibrational entropy or narrowing of the gap by vibrations.", "lab_check": {"result": "This kind missed most of the marks that were set before it was compared with measurements. Only its levels passed. The figures are HSE06's, mostly for Si, Ge and GaN, and no gate oxide or silicon nitride was checked.", "levels": "Passed in HSE06 and DD-r²SCAN, and missed in the other two. 55 of 57 were found, and missed by 0.13 eV on average (10% of the gap), and by up to 0.67. DD-r²SCAN's missed by 0.13, HISS's by 0.18 and r²SCAN's by 0.28. Differences within a host missed by 0.14 eV, which is 90% of their mean size, though those over 0.2 eV had the right sign in 93% of pairs. The only three in oxides (Ga₂O₃ and ZnO) were all about 0.4 eV too shallow (34 to 71% of their depth). HSE06's gaps of GaN and AlN are 8% too narrow, and the other hybrids' 5 to 16% too wide. Oxides' gaps may be further off.", "relaxation_energies": "Missed. 20 were too large by 0.17 eV on average (53% of the measured mean), as an offset and not a factor, and the other hybrids' were larger still. In GaN about 0.07 eV of that comes from how the measured ones are defined. Changes within a host were good to 28%, and those over 0.1 eV had the right sign in 96% of pairs. Ten phonon energies were 37% too low, largely as they leave out the ions beyond the cell.", "light": "Missed. All 16 energies were too low, by 0.45 eV on average (17%; DD-r²SCAN's missed by 12% and HISS's by 11%) and by up to 1.3 in ZnO, though changes over 0.2 eV within a host all had the right sign. Ten widths in GaN were within 11% on average, but their order was unreliable.", "cross_sections": "Missed badly. 30 of 44 got a value. The 16 that release under three times their relaxation energy were off by a median factor of 10, and by up to 10⁵. The other 14 were off by a median factor of about 6,000, and by up to 10¹⁰ or more, nearly all too low, as were all 7 at attractive centres.", "barriers": "Missed. The cross-sections' own had a value for only 11, which missed by 0.02 eV on average, or as much as their size. Of the 16 classical barriers on the curves, 8 were under 0.1 eV, and the rest were 0.12 to 2.3 eV. So a high barrier or a small cross-section here doesn't show that the real capture is slow."}, "known_error": "A random sample, of 69 levels of 25 defects, was repeated in HSE06 in a cell about twice as large, at one k-point. In gaps over 2 eV the levels moved by 0.3% of the gap on average, the relaxation energies by 1.5% of their mean and the barriers by 5% of theirs. In narrower gaps those were 1.3%, 7% and 27%, the last mostly in a few cases. Cross-sections typically moved under twofold, but at worst by over 10⁵ (in Ge). By the later, fuller set of those repeats, about one in nine distances between the minima, and one in seven Huang–Rhys factors, moved by 10% or more. Searching 26 crossings in all coordinates changed their barriers by about 20% of their mean, and lowered 5 by over 0.1 eV. In a small cell, VASP's HSE06 repeated 172 sums of the two relaxation energies to 0.3% of their mean in the wider gaps, and to 0.5% in the narrower. In one more it ended in another electronic state, and was 55% higher. A barrier that rests on an extended curve is rough. Searching 47 defects again, with three times the random moves, found a state that was over 0.1 eV lower at 5 of their 154 stable charges (3%), all in oxides.", "definitions": "Q is the mass-weighted distance along the straight line from the higher charge's minimum (x = 0) to the lower's (x = 1). A charge's relaxation energy is its energy at the other's structure above its own minimum. Its phonon energy is from the cell's curvature along Q about that minimum, and its Huang–Rhys factor counts the phonons in its relaxation. A barrier on the curves is the least classical energy at which the two states meet, with the carrier at its band's edge. Tunnelling or a crossing off the line can make a real activation energy far lower, and a repulsive centre's field adds to it. Marcus's is (released − λ)²/4λ, for the mean relaxation energy λ, where the two are within twofold. A capture is inverted if it releases more than the final charge's relaxation energy. Light's energies are vertical ones, between the level and that band's edge. They're given where they lie in the gap and both charges keep the carrier on the defect, and don't show that it glows. A width is at half height, for a Gaussian. It takes one vibration along the line for all those in the cell, and so is narrower than they would give wherever soft and stiff ones both take part. A cross-section is for direct capture by many phonons alone, into one final structure, and is the coefficient over √(3kT/m), with the density-of-states mass. It leaves out capture through excited or hydrogen-like states, other vibrations, Auger capture and light, so a real one can be far larger. The carrier is taken to be in its band, though many oxides trap holes by themselves. A host's atom between the sites, with an empty site beside it, has sometimes just swung aside by about 1 Å, with its bonds whole. A small v is a vacancy.", "notes_with_values_in_HSE06_unless_they_name_another_method": ["Some of these results are doubtful; see the notes after them."], "band_gap_eV": {"HSE06": 2.23, "DD-r²SCAN": 2.6, "HISS": 2.75, "r²SCAN": 1.72}, "level_above_valence_band_eV": {"HSE06": 1.38, "DD-r²SCAN": 1.52, "HISS": 1.48, "r²SCAN": 1.34}, "distance_between_the_minima_u½Å": {"HSE06": 0.78, "DD-r²SCAN": 0.79, "HISS": 0.81, "r²SCAN": 1.06}, "longest_move_of_an_atom_Å": {"HSE06": 0.09, "DD-r²SCAN": 0.08, "HISS": 0.06, "r²SCAN": 0.08}, "part_of_each_relaxation_energy_from_ions_beyond_the_cell_eV": 0.08, "states": [{"charge": 0, "net_spin_μB": 1, "structure_in_HSE06": "One Co lies on a 4-fold site of Si, with 4 C at 1.93 to 1.94 Å.", "relaxation_energy_eV": {"HSE06": 0.32, "DD-r²SCAN": 0.32, "HISS": 0.33, "r²SCAN": 0.31}, "phonon_energy_meV": {"HSE06": 57, "DD-r²SCAN": 57, "HISS": 56, "r²SCAN": 46}, "Huang_Rhys_factor": {"HSE06": 4.8, "DD-r²SCAN": 4.9, "HISS": 5.1, "r²SCAN": 5.7}}, {"charge": -1, "net_spin_μB": 2, "structure_in_HSE06": "One Co lies on a 4-fold site of Si, with 4 C at 1.97 to 1.99 Å.", "relaxation_energy_eV": {"HSE06": 0.35, "DD-r²SCAN": 0.35, "HISS": 0.35, "r²SCAN": 0.32}, "phonon_energy_meV": {"HSE06": 62, "DD-r²SCAN": 61, "HISS": 60, "r²SCAN": 50}, "Huang_Rhys_factor": {"HSE06": 5.1, "DD-r²SCAN": 5.1, "HISS": 5.2, "r²SCAN": 5.4}}], "electron_capture": {"reaction": "Co_Si(0) + e⁻ → Co_Si(-1)", "centre": "neutral", "energy_released_eV": {"HSE06": 0.85, "DD-r²SCAN": 1.08, "HISS": 1.27, "r²SCAN": 0.38}, "barrier_rests_on_an_extended_curve_in": "HSE06, DD-r²SCAN, HISS and r²SCAN", "barrier_on_the_curves_eV": {"r²SCAN": 0.0}, "Marcus's_barrier_eV": {"HSE06": 0.2, "DD-r²SCAN": 0.42, "HISS": 0.64, "r²SCAN": 0.0}, "emitted_light_eV": {"HSE06": 0.49, "DD-r²SCAN": 0.73, "HISS": 0.92, "r²SCAN": 0.07}, "its_width_at_0_K_eV": {"HSE06": 0.37, "DD-r²SCAN": 0.39, "HISS": 0.38}, "absorbed_light_that_frees_the_carrier_eV": {"HSE06": 1.16, "DD-r²SCAN": 1.4, "HISS": 1.6, "r²SCAN": 0.69}, "doubts_on_the_cross_section": "The coupling is that of one of several orbitals of nearly the same energy, so the carrier's own may differ.", "direct_multiphonon_cross_section_at_300_K_cm²": {"HSE06": 5.2e-17, "DD-r²SCAN": 4.2e-18, "HISS": 2.8e-19, "r²SCAN": 1.4e-15}, "its_range_among_the_hybrids_in_decades": 2.3, "in_HSE06": {"coupling_eV_per_u½Å": 0.022, "coupling_taken_at": "Co_Si(-1)", "Sommerfeld_factor_at_300_K": 1.0, "coefficient_at_300_K_cm³_per_s": 1.1e-09, "cross_section_cm²": {"150 K": 5.6e-17, "450 K": 6.2e-17}, "its_activation_energy_near_300_K_eV": 0.01}}, "hole_capture": {"reaction": "Co_Si(-1) + h⁺ → Co_Si(0)", "centre": "attractive", "energy_released_eV": {"HSE06": 1.38, "DD-r²SCAN": 1.52, "HISS": 1.48, "r²SCAN": 1.34}, "barrier_rests_on_an_extended_curve_in": "HSE06, DD-r²SCAN, HISS and r²SCAN", "Marcus's_barrier_eV": {"HSE06": 0.81, "DD-r²SCAN": 1.04, "HISS": 0.95, "r²SCAN": 0.84}, "emitted_light_eV": {"HSE06": 1.06, "DD-r²SCAN": 1.2, "HISS": 1.15, "r²SCAN": 1.03}, "its_width_at_0_K_eV": {"HSE06": 0.35, "DD-r²SCAN": 0.34, "HISS": 0.36}, "absorbed_light_that_frees_the_carrier_eV": {"HSE06": 1.73, "DD-r²SCAN": 1.87, "HISS": 1.83, "r²SCAN": 1.66}, "doubts_on_the_cross_section": "In HSE06 the capture releases over three times its relaxation energy, where one vibration gives far too little, and other routes usually take over. The coupling is that of one of several orbitals of nearly the same energy, so the carrier's own may differ. An attractive centre often captures much faster through its hydrogen-like states.", "direct_multiphonon_cross_section_at_300_K_cm²": {"HSE06": 3.6e-19, "DD-r²SCAN": 2.1e-20, "HISS": 1.3e-19, "r²SCAN": 5.3e-19}, "its_range_among_the_hybrids_in_decades": 1.2, "in_HSE06": {"coupling_eV_per_u½Å": 0.027, "coupling_taken_at": "Co_Si(0)", "Sommerfeld_factor_at_300_K": 11.0, "coefficient_at_300_K_cm³_per_s": 3.2e-12, "cross_section_cm²": {"150 K": 4.4e-19, "450 K": 5.5e-19}, "its_activation_energy_near_300_K_eV": 0.01}}, "agreement_between_methods": {"the_level_lies": {"in the gap's upper half": "HSE06, DD-r²SCAN, HISS and r²SCAN"}, "the_lower_barrier_on_the_curves_is": {"the electron's": "HSE06, DD-r²SCAN, HISS and r²SCAN"}, "the_electron's_capture_is": {"inverted": "HSE06, DD-r²SCAN, HISS and r²SCAN"}, "the_hole's_capture_is": {"inverted": "HSE06, DD-r²SCAN, HISS and r²SCAN"}, "range_of_λ_among_the_hybrids_as_percent_of_its_mean": 2}, "atoms_in_HSE06": {"orbital_that_takes_the_carrier": "By Löwdin's projections at x = 0.5 and one k-point, which can make like atoms differ, it has 32% on C2 (mostly p), 23% on Co1 (mostly d), 10% on C3 (mostly p) and 8% on C1 (mostly p), and 3% on the half of the atoms that is furthest from the defect.", "bonds_and_near_distances_that_change_most_Å_from_0_to_-1": ["Si2–C2 1.897 → 1.837", "Si3–C2 1.897 → 1.840", "C2–Co1 1.930 → 1.986", "Si4–C3 1.897 → 1.848", "C4–Co1 1.938 → 1.986", "Si1–C1 1.897 → 1.852"], "columns": "atom | place at x = 0, in Å from the defect's middle | move to x = 1, in Å | moments at x = 0 and 1, in μB | Bader charges likewise", "nearest_atoms": ["Co1 | 0.00 0.00 0.00 | 0.02 0.01 -0.02 | 1.35 1.92 | 0.88 0.91", "C1 | 1.14 1.14 1.05 | -0.01 0.05 0.03 | -0.12 -0.10 | -2.32 -2.44", "C4 | -1.12 -1.12 1.12 | -0.01 -0.01 0.01 | 0.07 0.06 | -2.55 -2.63", "Si1 | 0.01 2.20 2.15 | 0.01 0.01 0.00 | -0.01 0.01 | 2.84 2.86", "Si2 | 2.20 -2.15 -0.01 | 0.00 -0.01 -0.04 | -0.01 0.02 | 2.84 2.86", "Si3 | 0.01 -2.15 -2.20 | 0.04 -0.01 0.01 | -0.01 0.01 | 2.84 2.86", "Si4 | -2.15 2.20 -0.01 | 0.00 0.01 -0.01 | -0.01 0.01 | 2.84 2.86"]}, "curves_in_HSE06": {"columns": "x | Q in u½Å | the cell's energy in eV above its own minimum, of Co_Si(0) | of Co_Si(-1). Brackets mark a point that the curve leaves out, as one charge's electrons are changing their state there or before it, and a dash one that wasn't obtained.", "points": ["-3.24 | -2.54 | 2.599 | –", "-2.39 | -1.87 | 1.402 | –", "-1.58 | -1.23 | 0.604 | –", "-0.77 | -0.60 | 0.142 | (0.684)", "0.00 | 0.00 | 0.000 | 0.274", "0.25 | 0.20 | 0.015 | 0.155", "0.50 | 0.39 | 0.059 | 0.069", "0.75 | 0.59 | 0.133 | 0.017", "1.00 | 0.78 | 0.236 | 0.000", "1.71 | 1.34 | (0.555) | 0.143", "2.45 | 1.92 | – | 0.606", "3.20 | 2.50 | – | 1.407", "3.96 | 3.11 | – | 2.608"]}, "host_crystal": {"primitive_cell_Å": ["2.1783 -2.1783 0.0000", "-2.1783 0.0000 -2.1783", "2.1783 2.1783 0.0000"], "supercell_matrix": [[-3, 0, 3], [-3, 0, -3], [-3, -6, -3]], "nearest_image_Å": 13.1, "means_over_directions_in_r²SCAN": {"optical_permittivity": 6.55, "static_permittivity": 9.86, "mean_longitudinal_optical_phonon_meV": 121}, "masses_of_one_band_and_valley_in_HSE06": {"electron": {"density_of_states": 0.32, "harmonic_mean": 0.28}, "hole": {"density_of_states": 1.7, "harmonic_mean": 0.46}}}, "notes_on_the_results": {"notes_with_values_in_HSE06_unless_they_name_another_method": ["This Co_Si(-1) lies 0.11 eV above the lowest that was found at that charge, which has a net spin of 4 μB against this one's 2. The level between the two charges' lowest states is at 1.27 eV from the valence band's edge.", "One carrier changes the net spin by only 1 μB, so no single capture joins the two charges' lowest states.", "In r²SCAN the carrier changes its orbital on the defect between the minima. The curves keep to one orbital, so barriers beyond that change are less sure."]}, "run_times": ["HSE06 relaxation and search for lower electronic states in our DFT code, 4 runs (216 atoms): 83 to 201 s each on one H100.", "HSE06 in our DFT code: both charges' relaxations, the points of both curves, and the searches for lower electronic states (216 atoms): 762 s on one H100.", "HSE06 relaxation of the perfect supercell, and band edges in the primitive cell, in our DFT code (216 atoms): 14 s on one H200.", "HSE06 electron–phonon couplings with the band edges in our DFT code (216 atoms): 240 s on one H100.", "DD-r²SCAN in our DFT code: both charges' relaxations, the points of both curves, and the searches for lower electronic states (216 atoms): 1,174 s on one H100.", "DD-r²SCAN relaxation of the perfect supercell, and band edges in the primitive cell, in our DFT code (216 atoms): 21 s on one H100.", "HISS in our DFT code: both charges' relaxations, the points of both curves, and the searches for lower electronic states (216 atoms): 673 s on one H100.", "HISS relaxation of the perfect supercell, and band edges in the primitive cell, in our DFT code (216 atoms): 27 s on one H200.", "r²SCAN in our DFT code: both charges' relaxations, the points of both curves, and the searches for lower electronic states (216 atoms): 3,903 s on 32 vCPUs (AMD EPYC 9755).", "r²SCAN relaxation of the perfect supercell, and band edges in the primitive cell, in our DFT code (216 atoms): 54 s on 32 vCPUs (AMD EPYC 9755)."]}